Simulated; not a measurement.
{"series": "Mo(110) | about 3 O atoms per nm² | another conductor", "what_changes": "that conductor, and with it the match of the lattices", "about": "These values are gathered from the members' own records, and the series may have further members that aren't given here. A pair of members is compared in the methods that have both. The methods disagree on it if two put it in opposite orders, each by more than any stated margin, and it's otherwise too close to tell if one is within that margin. Signs are counted likewise. A percentage is null where the mean size is within the margin. Agreement between methods doesn't show that they're right.", "quantities": [{"quantity": "the specific resistance at 300 K, in fΩ m²", "methods_and_checks": ["Landauer transmission at zero bias between perfect leads, by plane-wave DFT, with every method on one structure. The value is 1/G − (1/G₁ + 1/G₂)/2, where G₁ and G₂ are the ballistic conductances of the two leads alone. A join with foreign atoms is in the lowest form that was found with the conductors' faces free to rearrange, and not as a process would leave it. Leads of one conductor are aligned or twinned, so their clean join has no ordinary grain boundary and little or no resistance, whereas two conductors' has its own. Its values can differ twofold between nearly tied forms, or between repeats. This method missed its lab check. On sharp joins of 27 pairs of elemental metals, the main method differed from the resistances measured in cold, mostly sputtered multilayers by a factor of 1.8 on average, with 16 too high, and several off by over threefold. A magnet counted by a quarter of the sum of its two spins' resistances. Without the 4 pairs that mix most in those samples the mean factor was 1.6. Where two pairs' measurements differ by over 75%, it ordered them rightly 83% of the time. Through a layer of h-BN it was many orders of magnitude under the one measurement, whose transferred sheet may not have been in clean contact. We found no usable measurement for a conducting liner, a residue or a compound's join."], "members": [{"member": "Cu(111)", "note": "It has 2.6 per nm². 11:14 cells of Mo:Cu, with their closest rows 4° apart and strains of up to 1.7%. From the bottom up, the repeat's layers of atoms around the O are 11 Mo / 10 Mo + 2 O / 14 Cu, with 2.2 and 2.3 Å between their mean heights. The plane there that the fewest bonds between the leads' atoms cross has 93% as many as in the lower crystal, counting a bond as fading from 2.77 to 3.09 Å. Other forms, in r²SCAN: 1.14 (0.07 J/m² higher) and 1.07 (0.07 J/m² higher).", "r²SCAN": 1.19, "PBEsol": 1.15, "LAK": 1.27}, {"member": "C54 TiSi2(001)", "note": "It has 2.6 per nm². 4:11 cells of TiSi2:Mo, with their closest rows 13° apart and strains of up to 2.0%. From the bottom up, the repeat's layers of atoms around the O are 8 Si + 4 Ti / 8 Si + 4 Ti / 8 Si + 4 Ti + 2 O (over 1.4 Å) / 11 Mo, with 2.1, 2.3 and 2.3 Å between their mean heights. The plane there that the fewest bonds between the leads' atoms cross has 90% as many as in the lower crystal, counting a bond as fading from 2.8 to 3.12 Å. Other forms, in r²SCAN: 2.48 (0.03 J/m² higher) and 2.2 (0.04 J/m² higher).", "r²SCAN": 2.15, "PBEsol": 2.09, "LAK": 2.18}, {"member": "Mo(110)", "note": "It has 3.6 per nm². From the bottom up, the repeat's layers of atoms around the O are 8 Mo / 8 Mo / 1 O / 7 Mo / 1 O / 8 Mo / 8 Mo, with 2.2, 1.3, 0.9, 0.9, 1.3 and 2.2 Å between their mean heights. The plane there that the fewest bonds between the leads' atoms cross has 94% as many as in the lower crystal, counting a bond as fading from 2.81 to 3.14 Å. Other forms, in r²SCAN: 0.33 (0.03 J/m² higher).", "r²SCAN": 0.379, "PBEsol": 0.357, "LAK": 0.405}, {"member": "Ru(0001)", "note": "It has 3.1 per nm². 14:15 cells of Mo:Ru, with their closest rows 11° apart and strains of up to 1.4%. From the bottom up, the repeat's layers of atoms around the O are 14 Mo / 14 Mo / 3 O / 13 Mo / 15 Ru, with 2.2, 1.5, 0.9 and 2.3 Å between their mean heights. The plane there that the fewest bonds between the leads' atoms cross has 77% as many as in the lower crystal, counting a bond as fading from 2.77 to 3.1 Å. Other forms, in r²SCAN: 0.949 (0.05 J/m² higher) and 0.936 (0.05 J/m² higher).", "r²SCAN": 0.978, "PBEsol": 0.931, "LAK": 1.04}, {"member": "W(110)", "note": "It has 3.5 per nm². 8:8 cells of Mo:W, with their closest rows 0° apart and strains of up to 0.3%. From the bottom up, the repeat's layers of atoms around the O are 8 Mo / 7 Mo + 2 O / 8 W, with 2.2 and 2.2 Å between their mean heights. The plane there that the fewest bonds between the leads' atoms cross has 93% as many as in the lower crystal, counting a bond as fading from 2.82 to 3.15 Å. Other forms, in r²SCAN: 0.637 (0.00 J/m² higher) and 0.817 (0.08 J/m² higher).", "r²SCAN": 0.624, "PBEsol": 0.564, "LAK": 0.745, "PBEsol+SOC": 0.705}], "agreement": {"margin": 0.02, "all methods": {"on_each_member's_sign": {"agree": 5, "disagree": 0}, "on_each_pair's_order": {"agree": 10, "disagree": 0}}, "PBEsol against r²SCAN": {"on_each_member's_sign": {"agree": 5, "disagree": 0}, "on_each_pair's_order": {"agree": 10, "disagree": 0}, "mean_difference": -0.0458, "mean_absolute_difference_as_percent_of_the_mean_size": 4.3, "mean_absolute_difference_in_changes_between_members_as_percent_of_their_mean_size": 2.3}, "LAK against r²SCAN": {"on_each_member's_sign": {"agree": 5, "disagree": 0}, "on_each_pair's_order": {"agree": 10, "disagree": 0}, "mean_difference": 0.0638, "mean_absolute_difference_as_percent_of_the_mean_size": 6.0, "mean_absolute_difference_in_changes_between_members_as_percent_of_their_mean_size": 5.8}}}, {"quantity": "the least work of separation that was found, with the foreign atoms free to take either face, in J/m²", "methods_and_checks": ["Plane-wave DFT, at 0 K, with the other methods as single points. A join with foreign atoms is in the lowest form that was found with the conductors' faces free to rearrange, and not as a process would leave it. Leads of one conductor are aligned or twinned, so their clean join has no ordinary grain boundary and little or no resistance, whereas two conductors' has its own. Its values can differ twofold between nearly tied forms, or between repeats. The work of separation is the least that was found for a cut at the join, with the foreign atoms free to take any place on either face, so a fast crack may need more. The leads' atoms only relax after each such move, though that can rebuild a face. None comes from or goes to the bulk on parting, so the faces keep any vacancies of the join. Works of adhesion missed our lab check, on 12 similar pairs, nearly all with Cu. Clean cells at 0 K differed from the measurements, most of which were made hot, by 99% of their size on average (10 too high)."], "members": [{"member": "Cu(111)", "note": "It has 2.6 per nm². 11:14 cells of Mo:Cu, with their closest rows 4° apart and strains of up to 1.7%. From the bottom up, the repeat's layers of atoms around the O are 11 Mo / 10 Mo + 2 O / 14 Cu, with 2.2 and 2.3 Å between their mean heights. The plane there that the fewest bonds between the leads' atoms cross has 93% as many as in the lower crystal, counting a bond as fading from 2.77 to 3.09 Å. On parting, 1 Cu + 1 Mo of the leads moved by over 1 Å (up to 2.8), and the work includes whatever that rebuilding gains.", "r²SCAN": 2.79, "PBEsol": 3.03, "RPBE": 2.07}, {"member": "C54 TiSi2(001)", "note": "It has 2.6 per nm². 4:11 cells of TiSi2:Mo, with their closest rows 13° apart and strains of up to 2.0%. From the bottom up, the repeat's layers of atoms around the O are 8 Si + 4 Ti / 8 Si + 4 Ti / 8 Si + 4 Ti + 2 O (over 1.4 Å) / 11 Mo, with 2.1, 2.3 and 2.3 Å between their mean heights. The plane there that the fewest bonds between the leads' atoms cross has 90% as many as in the lower crystal, counting a bond as fading from 2.8 to 3.12 Å.", "r²SCAN": 2.17, "PBEsol": 2.46, "RPBE": 1.71}, {"member": "Mo(110)", "note": "It has 3.6 per nm². From the bottom up, the repeat's layers of atoms around the O are 8 Mo / 8 Mo / 1 O / 7 Mo / 1 O / 8 Mo / 8 Mo, with 2.2, 1.3, 0.9, 0.9, 1.3 and 2.2 Å between their mean heights. The plane there that the fewest bonds between the leads' atoms cross has 94% as many as in the lower crystal, counting a bond as fading from 2.81 to 3.14 Å.", "r²SCAN": 4.58, "PBEsol": 4.81, "RPBE": 3.79}, {"member": "Ru(0001)", "note": "It has 3.1 per nm². 14:15 cells of Mo:Ru, with their closest rows 11° apart and strains of up to 1.4%. From the bottom up, the repeat's layers of atoms around the O are 14 Mo / 14 Mo / 3 O / 13 Mo / 15 Ru, with 2.2, 1.5, 0.9 and 2.3 Å between their mean heights. The plane there that the fewest bonds between the leads' atoms cross has 77% as many as in the lower crystal, counting a bond as fading from 2.77 to 3.1 Å.", "r²SCAN": 3.9, "PBEsol": 4.17, "RPBE": 3.15}, {"member": "W(110)", "note": "It has 3.5 per nm². 8:8 cells of Mo:W, with their closest rows 0° apart and strains of up to 0.3%. From the bottom up, the repeat's layers of atoms around the O are 8 Mo / 7 Mo + 2 O / 8 W, with 2.2 and 2.2 Å between their mean heights. The plane there that the fewest bonds between the leads' atoms cross has 93% as many as in the lower crystal, counting a bond as fading from 2.82 to 3.15 Å.", "r²SCAN": 4.66, "PBEsol": 4.89, "RPBE": 3.86}], "agreement": {"margin": 0.05, "all methods": {"on_each_member's_sign": {"agree": 5, "disagree": 0}, "on_each_pair's_order": {"agree": 10, "disagree": 0}}, "PBEsol against r²SCAN": {"on_each_member's_sign": {"agree": 5, "disagree": 0}, "on_each_pair's_order": {"agree": 10, "disagree": 0}, "mean_difference": 0.252, "mean_absolute_difference_as_percent_of_the_mean_size": 7.0, "mean_absolute_difference_in_changes_between_members_as_percent_of_their_mean_size": 2.4}, "RPBE against r²SCAN": {"on_each_member's_sign": {"agree": 5, "disagree": 0}, "on_each_pair's_order": {"agree": 10, "disagree": 0}, "mean_difference": -0.704, "mean_absolute_difference_as_percent_of_the_mean_size": 19.4, "mean_absolute_difference_in_changes_between_members_as_percent_of_their_mean_size": 11.1}}}]}